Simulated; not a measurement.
{"formula": "Li2BeSiO4", "space_group": "Pc", "property": "band gap under pressure", "method": {"name": "r²SCAN, from cells of slightly less and more volume with the shape and atoms relaxed, at 0 K", "program": "dft", "known_error": "In our tests of r²SCAN on nine mostly stiff crystals without moments, the gap's dE/d ln V was on average 1.0 eV from the measured one and its dE/dP 7 meV per GPa, though a soft crystal's error per GPa can be many times that."}, "notes": ["The remaining notes are on the crystal's structure and ground state.", "The gap in r²SCAN is typically 20 to 30% too narrow, by our tests."], "structure": {"cell": {"a": 4.691, "b": 4.933, "c": 7.675, "beta": 127.68}, "sites": [["Li", "2a", 0, 0.1649, 0], ["Li", "2a", 0.2525, 0.3243, 0.7523], ["Be", "2a", 0.5118, 0.1792, 0.5012], ["Si", "2a", 0.7609, 0.3209, 0.2501], ["O", "2a", 0.1371, 0.3006, 0.2805], ["O", "2a", 0.4536, 0.1423, 0.0341], ["O", "2a", 0.6398, 0.361, 0.7197], ["O", "2a", 0.8272, 0.1995, 0.4697]], "relaxed_in": "r²SCAN", "starting_structure": "a calculated one from the Materials Project"}, "values": {"gap_slope_with_pressure_meV_per_GPa": 66.9, "gap_slope_with_log_volume_eV": -7.74, "least_direct_gap_slope_with_log_volume_eV": -8.15, "hydrostatic_bulk_modulus_GPa": 116}, "ground_state": {"method": "r²SCAN", "program": "dft", "energy_above_hull_meV_per_atom": 0, "band_gap_eV": 6.92, "magnetic_order": "none"}, "notes_on_the_results": {"notes": ["With 2% less and more volume (steps of 0.02 in ln V), and the shape and atoms relaxed, the pressure changes by +2.42 and −2.21 GPa, which is a bulk modulus of 116 GPa. Each 1% of volume changes a by 0.34%, b by 0.31% and c by 0.35%, and the angles too.", "The r²SCAN gap changes by +156 meV when squeezed and by −154 meV when stretched, so dE/d ln V is −7.74 eV and dE/dP is 66.9 meV per GPa.", "The least direct gap changes by +164 meV when squeezed and by −162 meV when stretched, so its dE/d ln V is −8.15 eV and its dE/dP is 70.5 meV per GPa."]}, "run_times": {"this_property": ["r²SCAN relaxation in a fixed cell, 7 runs (16 atoms, 256 k-points): from 11 s (1 step) to 25 s (5 steps) on 16 vCPUs (AMD EPYC), summing to 1.9 min.", "r²SCAN single point with band energies, 3 runs (16 atoms, 72 k-points): from 17 s to 18 s (both of those: bands at 69 k-points) on 4 vCPUs (AMD EPYC), summing to 53 s.", "Together these used 33 vCPU-minutes."]}}